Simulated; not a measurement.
{"series": "On MgF₂(110), AlL₃ hands one L to one Mg atom, and leaves with one of the surface's halogen atoms", "what_changes": "the ligand L", "about": "These values are gathered from the members' own records, and the series may have further members that aren't given here. A pair of members is compared in the methods that have both. The methods disagree on it if two put it in opposite orders, each by more than any stated margin, and it's otherwise too close to tell if one is within that margin. Signs are counted likewise. A percentage is null where the mean size is within the margin. Agreement between methods doesn't show that they're right.", "quantities": [{"quantity": "the largest rise on the whole way from the reactants to the products, any desorption included, in eV", "methods_and_checks": ["A model of a step in thermal atomic layer etching. Materials and reagents are varied systematically, so this pair needn't be a known or workable etch. A star marks what is bound to the surface. Each gas is the one written molecule, though some would condense or form dimers, as those of Al and Ga do strongly. Plane-wave PAW DFT on slabs in the DFT code, with no zero-point terms. A learned potential proposed the structures, r²SCAN+rVV10 converged them, and any other method is a single point on those. This sort missed our check against the temperatures at which chlorosilanes begin to exchange Cl for F on fluoride powders, which tests only an order. Over 14 cases, the path's highest point over the free reagent in r²SCAN+rVV10 put 16 of 22 like pairs (73%) in the measured order, where the mark was 75% and chance gives 50%. No other reagent or sort of surface was tested. Si(CH₃)₄, which doesn't react, lay above SiCl₄ on 5 of the 5 fluorides that have both values, where the mark was 5 of 6. No single step's measured barrier was found. RPBE has no dispersion term, so can put a state that dispersion binds, as it does a large adsorbed molecule, far too high. The methods' agreement is therefore also counted without it. A search with twice the effort and another seed led DFT to a highest saddle or a product over 0.1 eV lower in 8 of 28 repeated cases (by up to 1.19 eV), and to another sort of outcome in 3. On bare oxides alone, it found a lower one in 4 of 7. "], "members": [{"member": "CH₃", "note": "F* + Al(CH₃)₃ → CH₃* + AlF(CH₃)₂. Al goes to a bridging F of the same Mg atom. No path was found."}, {"member": "Cl", "note": "F* + AlCl₃ → Cl* + AlFCl₂. Al goes to a bridging F that isn't bonded to that Mg atom. Once the gas had left, the ligand moved to another atom. The path was followed only to where the leaving halogen is still bonded to the surface, so a saddle may follow, and the rise may be larger. In r²SCAN+rVV10 it is the leaving molecule's desorption (with any later settling of the surface), after the exchange, from the most strongly bound state that a separate search found, into which no path was calculated. Along the path alone it's 2.58 eV. No saddle was found on its path. Its own record lists a doubt.", "r²SCAN+rVV10": 2.86, "HSE06-D3(BJ)": 2.77, "rev-vdW-DF2": 2.38, "RPBE": 1.29, "ωB97M-V": 2.78}, {"member": "C₂H₅", "note": "F* + Al(C₂H₅)₃ → C₂H₅* + AlF(C₂H₅)₂. Al goes to a bridging F that isn't bonded to that Mg atom. The Al–F bond is already made at the path's start, and its forming may have a barrier. In r²SCAN+rVV10 this path's own products lie 2.3 eV above the saddle. It runs up to products 0.3 eV above their lowest form.", "r²SCAN+rVV10": 3.59, "HSE06-D3(BJ)": 3.48, "rev-vdW-DF2": 3.1, "RPBE": 1.95, "ωB97M-V": 3.47}], "agreement": {"margin": 0.03, "all methods but RPBE": {"on_each_member's_sign": {"agree": 2, "disagree": 0}, "on_each_pair's_order": {"agree": 1, "disagree": 0}}, "all methods": {"on_each_member's_sign": {"agree": 2, "disagree": 0}, "on_each_pair's_order": {"agree": 1, "disagree": 0}}, "HSE06-D3(BJ) against r²SCAN+rVV10": {"on_each_member's_sign": {"agree": 2, "disagree": 0}, "on_each_pair's_order": {"agree": 1, "disagree": 0}, "mean_difference": -0.1, "mean_absolute_difference_as_percent_of_the_mean_size": 3.1, "mean_absolute_difference_in_changes_between_members_as_percent_of_their_mean_size": 2.7}, "rev-vdW-DF2 against r²SCAN+rVV10": {"on_each_member's_sign": {"agree": 2, "disagree": 0}, "on_each_pair's_order": {"agree": 1, "disagree": 0}, "mean_difference": -0.485, "mean_absolute_difference_as_percent_of_the_mean_size": 15.0, "mean_absolute_difference_in_changes_between_members_as_percent_of_their_mean_size": 1.4}, "ωB97M-V against r²SCAN+rVV10": {"on_each_member's_sign": {"agree": 2, "disagree": 0}, "on_each_pair's_order": {"agree": 1, "disagree": 0}, "mean_difference": -0.1, "mean_absolute_difference_as_percent_of_the_mean_size": 3.1, "mean_absolute_difference_in_changes_between_members_as_percent_of_their_mean_size": 5.5}, "RPBE against r²SCAN+rVV10": {"on_each_member's_sign": {"agree": 2, "disagree": 0}, "on_each_pair's_order": {"agree": 1, "disagree": 0}, "mean_difference": -1.6, "mean_absolute_difference_as_percent_of_the_mean_size": 49.8, "mean_absolute_difference_in_changes_between_members_as_percent_of_their_mean_size": 9.6}}}, {"quantity": "the adsorption energy, in eV", "methods_and_checks": ["A model of a step in thermal atomic layer etching. Materials and reagents are varied systematically, so this pair needn't be a known or workable etch. A star marks what is bound to the surface. Each gas is the one written molecule, though some would condense or form dimers, as those of Al and Ga do strongly. Plane-wave PAW DFT on slabs in the DFT code, with no zero-point terms. A learned potential proposed the structures, r²SCAN+rVV10 converged them, and any other method is a single point on those. This sort missed our check against the temperatures at which chlorosilanes begin to exchange Cl for F on fluoride powders, which tests only an order. Over 14 cases, the path's highest point over the free reagent in r²SCAN+rVV10 put 16 of 22 like pairs (73%) in the measured order, where the mark was 75% and chance gives 50%. No other reagent or sort of surface was tested. Si(CH₃)₄, which doesn't react, lay above SiCl₄ on 5 of the 5 fluorides that have both values, where the mark was 5 of 6. No single step's measured barrier was found. RPBE has no dispersion term, so can put a state that dispersion binds, as it does a large adsorbed molecule, far too high. The methods' agreement is therefore also counted without it. A search with twice the effort and another seed led DFT to a highest saddle or a product over 0.1 eV lower in 8 of 28 repeated cases (by up to 1.19 eV), and to another sort of outcome in 3. On bare oxides alone, it found a lower one in 4 of 7. "], "members": [{"member": "CH₃", "note": "F* + Al(CH₃)₃ → CH₃* + AlF(CH₃)₂. The gas is bound as an adduct, by its Al to the surface's F.", "r²SCAN+rVV10": -1.47, "HSE06-D3(BJ)": -1.41, "rev-vdW-DF2": -1.11, "RPBE": -0.03, "ωB97M-V": -1.4}, {"member": "Cl", "note": "F* + AlCl₃ → Cl* + AlFCl₂. The gas is bound as an adduct, by its Al to the surface's F. Once the gas had left, the ligand moved to another atom. Its own record lists a doubt.", "r²SCAN+rVV10": -2.46, "HSE06-D3(BJ)": -2.45, "rev-vdW-DF2": -2.02, "RPBE": -0.87, "ωB97M-V": -2.42}, {"member": "C₂H₅", "note": "F* + Al(C₂H₅)₃ → C₂H₅* + AlF(C₂H₅)₂. The gas is bound as an adduct, by its Al to the surface's F.", "r²SCAN+rVV10": -1.91, "HSE06-D3(BJ)": -1.85, "rev-vdW-DF2": -1.45, "RPBE": 0.13, "ωB97M-V": -1.83}], "agreement": {"margin": 0.03, "all methods but RPBE": {"on_each_member's_sign": {"agree": 3, "disagree": 0}, "on_each_pair's_order": {"agree": 3, "disagree": 0}}, "all methods": {"on_each_member's_sign": {"agree": 1, "disagree": 1, "too_close_to_tell": 1}, "on_each_pair's_order": {"agree": 2, "disagree": 1}}, "HSE06-D3(BJ) against r²SCAN+rVV10": {"on_each_member's_sign": {"agree": 3, "disagree": 0}, "on_each_pair's_order": {"agree": 3, "disagree": 0}, "mean_difference": 0.0433, "mean_absolute_difference_as_percent_of_the_mean_size": 2.2, "mean_absolute_difference_in_changes_between_members_as_percent_of_their_mean_size": 5.1}, "rev-vdW-DF2 against r²SCAN+rVV10": {"on_each_member's_sign": {"agree": 3, "disagree": 0}, "on_each_pair's_order": {"agree": 3, "disagree": 0}, "mean_difference": 0.42, "mean_absolute_difference_as_percent_of_the_mean_size": 21.6, "mean_absolute_difference_in_changes_between_members_as_percent_of_their_mean_size": 10.1}, "ωB97M-V against r²SCAN+rVV10": {"on_each_member's_sign": {"agree": 3, "disagree": 0}, "on_each_pair's_order": {"agree": 3, "disagree": 0}, "mean_difference": 0.0633, "mean_absolute_difference_as_percent_of_the_mean_size": 3.3, "mean_absolute_difference_in_changes_between_members_as_percent_of_their_mean_size": 4.0}, "RPBE against r²SCAN+rVV10": {"on_each_member's_sign": {"agree": 1, "disagree": 1, "too_close_to_tell": 1}, "on_each_pair's_order": {"agree": 2, "disagree": 1}, "mean_difference": 1.69, "mean_absolute_difference_as_percent_of_the_mean_size": 86.8, "mean_absolute_difference_in_changes_between_members_as_percent_of_their_mean_size": 60.6}}}, {"quantity": "the reaction energy, in eV", "methods_and_checks": ["A model of a step in thermal atomic layer etching. Materials and reagents are varied systematically, so this pair needn't be a known or workable etch. A star marks what is bound to the surface. Each gas is the one written molecule, though some would condense or form dimers, as those of Al and Ga do strongly. Plane-wave PAW DFT on slabs in the DFT code, with no zero-point terms. A learned potential proposed the structures, r²SCAN+rVV10 converged them, and any other method is a single point on those. This sort missed our check against the temperatures at which chlorosilanes begin to exchange Cl for F on fluoride powders, which tests only an order. Over 14 cases, the path's highest point over the free reagent in r²SCAN+rVV10 put 16 of 22 like pairs (73%) in the measured order, where the mark was 75% and chance gives 50%. No other reagent or sort of surface was tested. Si(CH₃)₄, which doesn't react, lay above SiCl₄ on 5 of the 5 fluorides that have both values, where the mark was 5 of 6. No single step's measured barrier was found. RPBE has no dispersion term, so can put a state that dispersion binds, as it does a large adsorbed molecule, far too high. The methods' agreement is therefore also counted without it. A search with twice the effort and another seed led DFT to a highest saddle or a product over 0.1 eV lower in 8 of 28 repeated cases (by up to 1.19 eV), and to another sort of outcome in 3. On bare oxides alone, it found a lower one in 4 of 7. "], "members": [{"member": "CH₃", "note": "F* + Al(CH₃)₃ → CH₃* + AlF(CH₃)₂. ", "r²SCAN+rVV10": 1.4, "HSE06-D3(BJ)": 1.37, "rev-vdW-DF2": 1.37, "RPBE": 1.51, "ωB97M-V": 1.38}, {"member": "Cl", "note": "F* + AlCl₃ → Cl* + AlFCl₂. Once the gas had left, the ligand moved to another atom. A first search with the ligand held on the reacting atom put it 0.5 eV higher in r²SCAN+rVV10. Its own record lists a doubt.", "r²SCAN+rVV10": 0.12, "HSE06-D3(BJ)": 0.07, "rev-vdW-DF2": 0.17, "RPBE": 0.31, "ωB97M-V": 0.09}, {"member": "C₂H₅", "note": "F* + Al(C₂H₅)₃ → C₂H₅* + AlF(C₂H₅)₂. The surface after is in the lowest form that was found with the ligand on that atom, and not the path's own.", "r²SCAN+rVV10": 1.37, "rev-vdW-DF2": 1.39, "RPBE": 1.68, "HSE06-D3(BJ)": 1.35, "ωB97M-V": 1.37}], "agreement": {"margin": 0.03, "all methods but RPBE": {"on_each_member's_sign": {"agree": 3, "disagree": 0}, "on_each_pair's_order": {"agree": 2, "disagree": 0, "too_close_to_tell": 1}}, "all methods": {"on_each_member's_sign": {"agree": 3, "disagree": 0}, "on_each_pair's_order": {"agree": 2, "disagree": 0, "too_close_to_tell": 1}}, "HSE06-D3(BJ) against r²SCAN+rVV10": {"on_each_member's_sign": {"agree": 3, "disagree": 0}, "on_each_pair's_order": {"agree": 2, "disagree": 0, "too_close_to_tell": 1}, "mean_difference": -0.0333, "mean_absolute_difference_as_percent_of_the_mean_size": 3.5, "mean_absolute_difference_in_changes_between_members_as_percent_of_their_mean_size": 2.3}, "rev-vdW-DF2 against r²SCAN+rVV10": {"on_each_member's_sign": {"agree": 3, "disagree": 0}, "on_each_pair's_order": {"agree": 2, "disagree": 0, "too_close_to_tell": 1}, "mean_difference": 0.0133, "mean_absolute_difference_as_percent_of_the_mean_size": 3.5, "mean_absolute_difference_in_changes_between_members_as_percent_of_their_mean_size": 6.2}, "ωB97M-V against r²SCAN+rVV10": {"on_each_member's_sign": {"agree": 3, "disagree": 0}, "on_each_pair's_order": {"agree": 2, "disagree": 0, "too_close_to_tell": 1}, "mean_difference": -0.0167, "mean_absolute_difference_as_percent_of_the_mean_size": 1.7, "mean_absolute_difference_in_changes_between_members_as_percent_of_their_mean_size": 2.3}, "RPBE against r²SCAN+rVV10": {"on_each_member's_sign": {"agree": 3, "disagree": 0}, "on_each_pair's_order": {"agree": 2, "disagree": 0, "too_close_to_tell": 1}, "mean_difference": 0.203, "mean_absolute_difference_as_percent_of_the_mean_size": 21.1, "mean_absolute_difference_in_changes_between_members_as_percent_of_their_mean_size": 15.6}}}]}